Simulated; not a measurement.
{"formula": "CaYAl3O7", "space_group": "Cmm2", "property": "large polarons", "method": {"name": "r²SCAN, by Fröhlich's model and Feynman's solution of it, from the band masses, the Born charges and the vibrations at Γ", "program": "dft", "known_error": "In our tests on six simple semiconductors and halides, the electrons' coupling lay within 20% of the value that follows from measurements in five (listed by Devreese, arXiv:cond-mat/0004497) and was half of it in CuCl (whose measured phonon we took from memory), and holes, edges of d or f bands and compounds of Pb, Bi or Po weren't tested."}, "notes": ["Masses are in electron masses, at the polar phonons' energy from each band edge, and α is the Fröhlich coupling. The model leaves out short-range forces, which can trap a carrier whatever its α.", "Here k is in the reciprocal vectors of the cell that is given.", "The remaining notes are on the crystal's structure and ground state.", "The gap in r²SCAN is typically 20 to 30% too narrow, by our tests."], "caution": "Some of these results are doubtful; see the notes after them.", "structure": {"cell": {"a": 10.866, "b": 10.878, "c": 5.042}, "sites": [["Ca", "4e", 0, 0.1599, 0], ["Y", "4d", 0.3391, 0, 0.0316], ["Al", "4c", 0.25, 0.25, 0.516], ["Al", "4d", 0.146, 0, 0.4729], ["Al", "4e", 0, 0.3562, 0.5596], ["O", "2a", 0, 0, 0.3347], ["O", "2b", 0, 0.5, 0.7177], ["O", "4d", 0.1529, 0, 0.8146], ["O", "4e", 0, 0.3688, 0.2163], ["O", "8f", 0.1248, 0.2863, 0.7169], ["O", "8f", 0.2214, 0.1225, 0.3118]], "relaxed_in": "r²SCAN", "starting_structure": "a calculated one from the Alexandria database"}, "values": {"electron_frohlich_coupling": null, "electron_polaron_binding_meV": null, "electron_polaron_mass_m_e": null, "hole_frohlich_coupling": null, "hole_polaron_binding_meV": null, "hole_polaron_mass_m_e": null, "mean_longitudinal_polar_phonon_meV": null}, "ground_state": {"method": "r²SCAN", "program": "dft", "energy_above_hull_meV_per_atom": 34, "magnetic_order": "none"}, "notes_on_the_results": {"notes": ["A vibration at Γ is too near zero to tell whether the crystal would distort. It lies at 14i cm⁻¹, and its kinetic energy is 42% O, 39% Y and 18% Ca.", "ε∞ is 3.07. What follows is for the undistorted crystal, and leaves out any vibration that stays imaginary with the long wave's own field. By the others, 1/ε∞ − 1/ε₀, as a mean over directions, is 0.238. The longitudinal polar modes that screen most lie between 24 and 113 meV. One mean stands for them only roughly. Of all this, only ε∞ counts as a value.", "Electrons, at Γ: the conductivity mass is 0.50, and α uses ⟨√m⟩² = 0.50. Summed over the polar modes, α is 2.62, and with a mean phonon of 60 meV the length √(ħ/2mω) is 11.2 Å. The polaron is bound by 164 meV, and its mass is 0.85. None of these numbers for the electrons counts as a value, since the crystal may distort.", "Holes, at the zone-boundary point k = (0, 1, 0.5): the conductivity mass is 4.4, and α uses ⟨√m⟩² = 6.1. Summed over the polar modes, α is 9.36, and with a mean phonon of 60 meV the length √(ħ/2mω) is 3.2 Å. The polaron is bound by 732 meV, and its mass is 1900. With the band's anisotropy, the coupling is taken to add to the polaron's mass as α = 13.09 would in a round band. By direction and band, the masses run from about 2.0 to 21 or more, so one mass stands for them only roughly. The polaron's binding and mass are unsure, since so strongly coupled a carrier may well trap itself and hop, which a large polaron's model doesn't describe. None of these numbers for the holes counts as a value, since the crystal may distort, and since in r²SCAN another valley at the zone-boundary point k = (0, 0, 0.5), or a flat stretch of the band, lies within 0.05 eV of their edge, and the model leaves that out."]}, "run_times": {"this_property": ["r²SCAN DFPT Γ-point phonons, permittivity and Born charges with their ground state (24 atoms, 45 k-points, further k-points of its own for the field's response): 47 s on 16 vCPUs (Intel Xeon).", "r²SCAN single point with band energies, 2 runs (24 atoms, 45 k-points, bands at 56 k-points): 13 to 18 s each on 16 vCPUs (Intel Xeon).", "r²SCAN single point with band energies, 2 runs (24 atoms, 45 k-points, bands at 4 k-points): 18 to 21 s each on 4 vCPUs (Intel Xeon).", "Together these used 23 vCPU-minutes."]}}